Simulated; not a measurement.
{"formula": "La4SbAsSe2", "space_group": "P2/m", "property": "optical response and colour of a metal", "method": {"name": "r²SCAN+rVV10", "program": "dft", "known_error": "In our tests on 21 metals, its reflectance near 633 nm missed the measured one by 4 percentage points in the median, but by 19 to 28 in copper, TiN and AuAl₂, and in an earlier test by 38 in VN."}, "notes": ["The spectrum is that of independent particles, without local fields or spin–orbit coupling. The free electrons' damping isn't calculated, but taken as 0.1 eV. The transitions between bands are smeared by 0.1 eV, and their lifetimes, which would smooth peaks and dips, are left out.", "A reflectance is a flat surface's at normal incidence, and the colour is that of its mirror reflection in daylight. They and ε are means over polarisations. The film is free-standing and has that mean ε, and the sunlight is AM1.5G. The sphere is far smaller than the wavelength, and a value for a range is a mean over photon energy.", "r²SCAN+rVV10 misplaces the f levels of La, so the transitions from or to them are unreliable.", "The lowest plasmon is taken as the first energy at which ε₁ rises through zero with an ε₂ under 2, or under 5 if that zero is sharp. The strongest peak of energy loss can lie far higher."], "structure": {"cell": {"a": 7.588, "b": 4.404, "c": 7.649, "beta": 109.51}, "sites": [["La", "2m", 0.2469, 0, 0.7402], ["La", "2n", 0.2538, 0.5, 0.2603], ["Sb", "1a", 0, 0, 0], ["As", "1f", 0, 0.5, 0.5], ["Se", "1e", 0.5, 0.5, 0], ["Se", "1g", 0.5, 0, 0.5]], "relaxed_in": "r²SCAN+rVV10", "starting_structure": "a calculated one from the Alexandria database"}, "values": {"unscreened_plasma_energy_of_free_electrons_eV": 3.7, "least_unscreened_plasma_energy_over_polarisations_eV": 3.57, "polarisation_of_plasmon_and_onset": "none, as they are those of the mean ε", "lowest_plasmon_eV": 1.37, "interband_onset_eV": null, "width_of_clear_window_above_plasmon_eV": 0.31, "reflectance_percent": {"450 nm": 28, "550 nm": 29, "633 nm": 24, "650 nm": 23}, "permittivity_at_633_nm": {"ε1": 7.5, "ε2": 3.0}, "interband_ε2": {"0.5 eV": 7.4, "0.75 eV": 2.8, "1 eV": 1.2, "1.25 eV": 0.71, "1.5 eV": 0.59, "2 eV": 3.3, "3 eV": 6.3, "5 eV": 7.3}, "colour_CIELAB": {"L*": 60, "a*": -5, "b*": -1, "C*": 5}, "sunlight_absorbed_by_an_opaque_piece_percent": 61, "daylight_through_a_10_nm_film_percent": 56, "width_of_hyperbolic_range_eV": 0.0, "absorption_of_a_small_sphere_in_water_um2_per_um3": {"400 to 700 nm": 10, "700 to 1350 nm": 18}, "mean_interband_ε2_from_800_to_2500_nm": 2.0}, "ground_state": {"method": "r²SCAN+rVV10", "program": "dft", "energy_above_hull_meV_per_atom": 17, "magnetic_order": "none"}, "notes_on_the_results": {"notes": ["The free electrons' plasma energy is 3.70 eV (3.9 nearly perpendicular to the bc plane, 3.6 at 5° from c and 3.6 along b). With the transitions between bands, the lowest plasmon lies at 1.37 eV, where the mean ε₁ rises through zero and ε₂, with the free electrons' part, is 1.1.", "Up to 8 eV, the mean ε₂ of the transitions between bands has a local peak of 8.3 at 5.7 eV. It is already over 1 at 0.3 eV, the lowest energy that is looked at, so no onset is given. But it falls under 1 higher up. Counting only energies below 5 eV, it stays there longest from 1.08 eV, and that stretch ends at 1.68 eV. It stays under 1 from the plasmon up to 1.68 eV, which is a clear window of 0.31 eV.", "At 633 nm, depending on the polarisation, the reflectance runs from 23 to 25%, a contrast of 2 points.", "Between 0.5 and 5 eV, a small sphere of it in water absorbs with its most prominent peak at 1.20 eV, where its cross-section for each volume is 84 μm² per μm³ and ε is −3.6 + 1.4i for the polarisation that absorbs most. The sphere's plasmon needs ε₁ near −3.5 and a small ε₂.", "From 6.42 eV to 6.72 eV, ε₁ is negative for one polarisation and positive for another. But to count as hyperbolic it has to be larger in size than ε₂ in both, and no such range is 0.05 eV wide. Within that stretch it comes nearest at 6.62 eV, where ε is −1.1 + 8.3i along c and 1.2 + 8.0i perpendicular to the bc plane."]}, "run_times": {"this_property": ["r²SCAN+rVV10 single point with independent-particle optics (8 atoms, 250 k-points, 168 bands, k·p interpolation between the k-points): 63 s on 16 vCPUs (AMD EPYC)."]}}